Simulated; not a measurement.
{"formula": "La2MgAg3Sn4", "space_group": "P-4m2", "property": "Mössbauer parameters", "of": {"nucleus": "119Sn"}, "method": {"name": "r²SCAN", "program": "dft", "known_error": "In our tests its isomer shifts missed 27 measured ones by 0.12 mm/s on average, and its splittings were typically a quarter off, and too large for tin(II)."}, "notes": ["The parameters are for atoms at rest. Velocities are for the γ ray of 23.87 keV. The splitting has the sign of eQVzz, for the excited level's tabulated quadrupole moment Q of −132 mb (Stone, IAEA, INDC(NDS)-0833, 2021). A site's number counts its element's sites in the structure's order.", "The isomer shift is against CaSnO₃ or SnO₂, from the density at the nucleus by a straight line that is fitted to the measured shifts of 27 sites. How well it ranks similar crystals hasn't been tested.", "Spin–orbit coupling is left out, which can move the gradients at and beside Sn. In our tests it moved some heavy elements' by next to nothing, and Bi's in Bi₂Se₃ by over half."], "values": {"sites": {"Sn1": {"isomer_shift_mm_per_s": 2.1, "quadrupole_splitting_mm_per_s": 1.49, "Vzz_1e21_V_per_m2": -18.0, "asymmetry": 0, "Vzz_axis": "along c"}, "Sn2": {"isomer_shift_mm_per_s": 2.1, "quadrupole_splitting_mm_per_s": 1.5, "Vzz_1e21_V_per_m2": -18.1, "asymmetry": 0, "Vzz_axis": "along c"}, "Sn3": {"isomer_shift_mm_per_s": 1.73, "quadrupole_splitting_mm_per_s": 0.39, "Vzz_1e21_V_per_m2": -4.69, "asymmetry": 0.17, "Vzz_axis": "at right angles to c"}}, "mean_isomer_shift_mm_per_s": 1.92}, "structure": {"cell": {"a": 4.559, "c": 12.048}, "sites": [["La", "2g", 0, 0.5, 0.2519], ["Mg", "1a", 0, 0, 0], ["Ag", "1b", 0.5, 0.5, 0], ["Ag", "2g", 0, 0.5, 0.6378], ["Sn", "1c", 0.5, 0.5, 0.5], ["Sn", "1d", 0, 0, 0.5], ["Sn", "2g", 0, 0.5, 0.8582]], "relaxed_in": "r²SCAN", "starting_structure": "a calculated one from the Alexandria database"}, "ground_state": {"method": "r²SCAN", "program": "dft", "energy_above_hull_meV_per_atom": 21, "magnetic_order": "none"}, "notes_on_the_results": {"notes": ["By Löwdin's projections, Sn1's valence shell holds 1.52 s and 2.95 p electrons, of which the p orbital along the axis of Vzz holds 1.19 electrons, and the two across it 0.88 each on average; Sn2's valence shell holds 1.52 s and 2.95 p electrons, of which the p orbital along the axis of Vzz holds 1.19 electrons, and the two across it 0.88 each on average; Sn3's valence shell holds 1.50 s and 3.64 p electrons, of which the p orbital along the axis of Vzz holds 1.25 electrons, and the two across it 1.19 each on average. These counts move charge from anions to cations, so they compare only between sites with like neighbours, and to about 0.03 electron. In our tests such counts followed large changes of a gradient, but not always those of about 10%. In a few test crystals an s electron was worth about +3.6 mm/s of shift, and a p electron −0.4."]}, "run_times": {"this_property": ["r²SCAN single point with electric field gradients, 2 runs (10 atoms): 20 s (768 k-points) and 39 s (1,620 k-points) on 16 vCPUs (AMD EPYC).", "r²SCAN single point (10 atoms, 384 k-points): 45 s on 4 vCPUs (AMD EPYC).", "Together these used 19 vCPU-minutes."]}}